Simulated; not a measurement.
{"formula": "BaSrFeO4", "space_group": "Cmcm", "property": "magnetic ground state among collinear orders", "method": {"name": "r²SCAN+U (U = 2.5 eV on Fe)", "program": "dft", "known_error": "On oxides and halides with a U in our tests, it told rightly whether a magnet has a net moment or is an antiferromagnet in 158 of 184, missed measured ordered moments by 0.3 μB on average, and gave an order to 10 of 11 that really have none."}, "notes": ["The moments are spins alone, and a site's is that within a sphere whose radius is about 0.4 of its atom's shortest bond.", "A label such as O3 counts that element's sites, in the structure's order.", "The polarisation is averaged over about 0.1 eV."], "caution": "Some of these results are doubtful; see the notes after them.", "structure": {"cell": {"a": 5.564, "b": 12.787, "c": 5.567}, "sites": [["Ba", "4c", 0, 0.1024, 0.25], ["Sr", "4c", 0, 0.3873, 0.25], ["Fe", "4c", 0, 0.7479, 0.25], ["O", "4c", 0, 0.5942, 0.25], ["O", "4c", 0, 0.8974, 0.25], ["O", "8d", 0.25, 0.25, 0]], "relaxed_in": "r²SCAN+U (U = 2.5 eV on Fe)", "starting_structure": "a calculated one from the Alexandria database"}, "values": {"magnetic_order": "ferromagnetic", "kind_of_order_is_decided_in_this_method": false, "net_moment_μB_per_formula_unit": 4.0, "magnetisation_T": 0.47, "site_moments_μB": {"Fe": 3.49, "O3": 0.07}, "spin_polarisation_at_fermi_level_percent": 100, "whole_band_gap_of_the_insulating_spin_eV": 1.54, "list_of_orders": [{"order": "parallel spins", "energy_meV_per_magnetic_atom": 0}, {"order": "spins opposed in none of the Fe–Fe pairs at 3.94 Å and all at 6.92 Å", "energy_meV_per_magnetic_atom": 0.9}, {"order": "spins opposed in 1/4 of the Fe–Fe pairs at 3.94 Å and 1/4 at 6.92 Å", "energy_meV_per_magnetic_atom": 15.0}, {"order": "spins opposed in half of the Fe–Fe pairs at 3.94 Å and half at 6.92 Å", "energy_meV_per_magnetic_atom": 27}, {"order": "spins opposed in all of the Fe–Fe pairs at 3.94 Å and all at 6.92 Å", "energy_meV_per_magnetic_atom": 183}]}, "ground_state": {"method": "r²SCAN+U", "program": "dft", "energy_above_hull_meV_per_atom": 18}, "notes_on_the_results": {"notes": ["By their coarse meshes of k-points, the list's energies can be several meV off.", "The magnetic order is undecided, since the lowest states are too close to rank with confidence. One of them has opposed spins and no net moment, and the values are for another. The pairs that O bridges at over 140° are Fe–O–Fe at 3.94 Å (180°).", "This is the lowest state found from 11 collinear starts. The list's distances and energies, per Fe, are from rougher runs with fewer k-points, on the structure relaxed from parallel spins. With the full k-points, and relaxed only where that promised a gain, the best other state lies 2.8 meV per Fe higher. The list leaves out further states, from +31 up.", "The electrons with a U may settle in several states, and this is the lowest that a search found in this cell.", "It is a half-metal, with its gap in the minority spin.", "The crystal comes out as a metal with its U, which suits insulators: a U favours moments, and an order of charges or orbitals that would open a gap can be missed."]}}